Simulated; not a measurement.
{"formula": "C14H12N4O4", "space_group": "P-1", "property": "refractive index and optical absorption", "method": {"name": "r²SCAN+rVV10 by independent particles, moved to HSE06's gap, without excitons, local fields, phonons or spin–orbit coupling", "program": "dft", "known_error": "In our tests on three crystals of molecules or rare-gas atoms the refractive index was 6 to 9% too high, partly because their relaxed cells are denser than the measured ones."}, "notes": ["Local fields, which are strong in a molecule or a molecular ion, would lower the index most along its bonds, and can halve the birefringence, though they hardly changed a carbonate's.", "The onsets rest on HSE06's gap, which is too narrow in such crystals, and leave out excitons, which lower a real edge and so take back much of that error, or reverse it. In our two tests, that gap lay 0.3 and 0.4 eV above the measured edge of absorption.", "Coordinates of k are in the reciprocal axes of the conventional cell."], "caution": "The crystal's structure or ground state is in some doubt; see the notes after the results.", "values": {"refractive_index_at_long_wavelengths": 1.84, "electronic_permittivity": 3.39, "refractive_index_at_589_nm": 2.0, "refractive_index_at_589_nm_by_polarisation": {"at 38° from a": 1.52, "at 56° from b": 1.97, "at 20° from c": 2.41}, "birefringence_at_long_wavelengths": 0.586, "birefringence_at_589_nm": 0.882, "abbe_number": null, "onset_of_direct_absorption_at_1_per_μm_eV": 2.55, "onset_above_band_gap_eV": 0.07, "onset_of_direct_absorption_at_10_per_μm_eV": 2.58, "direct_absorption_at_589_nm_per_μm": 0, "efficiency_of_an_ideal_solar_cell_0.5_μm_thick_by_direct_absorption_percent": 10.6}, "structure": {"cell": {"a": 7.803, "b": 8.444, "c": 10.63, "alpha": 94.93, "beta": 104.65, "gamma": 103.64}, "sites": [["C", "2i", 0.0177, 0.2577, 0.3581], ["C", "2i", 0.0292, 0.8251, 0.3154], ["C", "2i", 0.0435, 0.2791, 0.4973], ["C", "2i", 0.1226, 0.3723, 0.1804], ["C", "2i", 0.1371, 0.3832, 0.3155], ["C", "2i", 0.1471, 0.2813, 0.7707], ["C", "2i", 0.1746, 0.4095, 0.5847], ["C", "2i", 0.1683, 0.9686, 0.1571], ["C", "2i", 0.2331, 0.9524, 0.5045], ["C", "2i", 0.268, 0.5185, 0.4046], ["C", "2i", 0.2882, 0.5339, 0.5395], ["C", "2i", 0.2893, 0.0162, 0.4042], ["C", "2i", 0.3814, 0.6385, 0.3547], ["C", "2i", 0.4113, 0.7232, 0.9608], ["H", "2i", 0.0732, 0.0424, 0.124], ["H", "2i", 0.1389, 0.3181, 0.8693], ["H", "2i", 0.1289, 0.8525, 0.0903], ["H", "2i", 0.2555, 0.2175, 0.7757], ["H", "2i", 0.2915, 0.9797, 0.6092], ["H", "2i", 0.3079, 0.0366, 0.1628], ["H", "2i", 0.279, 0.6422, 0.9601], ["H", "2i", 0.2851, 0.8222, 0.811], ["H", "2i", 0.3983, 0.684, 0.7113], ["H", "2i", 0.4073, 0.1137, 0.4054], ["H", "2i", 0.4558, 0.8225, 0.0448], ["H", "2i", 0.4874, 0.348, 0.0286], ["O", "2i", 0.1022, 0.864, 0.7207], ["O", "2i", 0.1949, 0.4302, 0.7161], ["O", "2i", 0.4014, 0.7894, 0.8408], ["O", "2i", 0.4154, 0.6606, 0.6207], ["N", "2i", 0.0693, 0.8325, 0.4468], ["N", "2i", 0.1118, 0.363, 0.069], ["N", "2i", 0.1628, 0.9341, 0.2881], ["N", "2i", 0.4705, 0.735, 0.3098]], "relaxed_in": "r²SCAN+rVV10", "starting_structure": "a measured one from the Crystallography Open Database"}, "ground_state": {"method": "r²SCAN+rVV10", "program": "dft", "energy_above_hull_meV_per_atom": 306, "magnetic_order": "none"}, "notes_on_the_results": {"notes": ["Every transition is moved up by 0.67 eV, which makes the least direct gap 2.55 eV, as in HSE06. The band gap in HSE06 is 2.48 eV, and without phonons nothing is absorbed between the two.", "The transition across r²SCAN+rVV10's least direct gap, at a point near k = (−0.31, 0.17, 0.48), is weak: its Kane energy 2|p|²/m is 0.43 eV, as a mean over polarisations. The first transition at that point whose mean Kane energy is 1 eV or more lies 2.89 eV higher. But absorption is strong just above that gap, so the transition across the least direct gap doesn't describe the edge.", "Some polarisation reaches 1 per μm at 2.55 eV, and at 3.86 eV all of them do, a spread of 1.31 eV. The first polarisation lies at 18° from c and the last at 40° from a, 40° apart. In between, the strongest absorption falls back to 0.15 per μm, at 3.76 eV.", "Up to 10 eV, the mean ε₂, smoothed by 0.1 eV, has 7 peaks, of which the lowest in energy and the most prominent are 2.7 at 2.7 eV, 2.2 at 3.2 eV, 2.8 at 5.4 eV and 2.4 at 8.9 eV.", "The mean index rises by 0.6658 from 656 to 486 nm, for an Abbe number of 1.5, which doesn't count, since the crystal absorbs at or near those wavelengths.", "Sunlight (AM1.5G) offers 6.4 mA/cm² above the band gap of 2.48 eV, of which a film 500 nm thick on a mirror, with no reflection at its front, absorbs 5.3 by direct transitions. With only the radiative loss of a perfect absorber with that gap, a film's efficiency would be 10.6%.", "The remaining notes are on the crystal's structure and ground state.", "In our tests on crystals of molecules, so narrow a gap in r²SCAN+rVV10 was typically 25 to 40% narrower than HSE06's, which may itself be too narrow."]}, "run_times": {"this_property": ["HSE06 single point with band energies (68 atoms, 18 k-points, bands at 7 k-points): 68 s on 32 vCPUs (Intel Xeon).", "r²SCAN+rVV10 single point with independent-particle optics (68 atoms, 36 k-points, 272 bands, k·p interpolation between the k-points): 86 s on 16 vCPUs (Intel Xeon).", "r²SCAN+rVV10 single point with independent-particle optics (68 atoms, 36 k-points, 1 k-point for the optics, 87 empty bands): 68 s on 16 vCPUs (Intel Xeon).", "Together these used 77 vCPU-minutes."]}}